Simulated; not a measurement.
{"formula": "La2Ru2Ge", "space_group": "C2/c", "property": "Mössbauer parameters", "of": {"nucleus": "99Ru"}, "method": {"name": "r²SCAN", "program": "dft", "known_error": "In our tests its isomer shifts missed 11 measured ones by 0.06 mm/s on average, of a range of 1.9."}, "notes": ["The parameters are for atoms at rest. Velocities are for the γ ray of 89.4 keV. The coupling is eQVzz, for the excited level's tabulated quadrupole moment Q of +231 mb (Stone, IAEA, INDC(NDS)-0833, 2021).", "The isomer shift is against Ru metal, from the density at the nucleus by a straight line that is fitted to the measured shifts of 11 sites. Four of those are complex ions, which we calculated in salts of our own choice. We haven't compared this nucleus's calculated couplings with measured ones.", "Where the asymmetry is near 1, the signs and Vzz's axis say little."], "values": {"sites": {"Ru": {"isomer_shift_mm_per_s": -0.06, "quadrupole_coupling_mm_per_s": -0.68, "Vzz_1e21_V_per_m2": -8.8, "asymmetry": 0.91, "Vzz_axis": "at 26° to its shortest bond (to Ge)"}}}, "structure": {"cell": {"a": 9.968, "b": 5.74, "c": 7.986, "beta": 106.85}, "sites": [["La", "8f", 0.1438, 0.1525, 0.1439], ["Ru", "8f", 0.135, 0.3469, 0.5194], ["Ge", "4e", 0, 0.6033, 0.25]], "relaxed_in": "r²SCAN", "starting_structure": "a calculated one from the Alexandria database"}, "ground_state": {"method": "r²SCAN", "program": "dft", "energy_above_hull_meV_per_atom": 47, "magnetic_order": "none"}, "notes_on_the_results": {"notes": ["By Löwdin's projections, Ru's d orbitals hold 7.46 electrons, and dxy + dx²−y² − (dxz + dyz)/2 − dz² is +0.21, with z along the axis of Vzz. These counts move charge from anions to cations, so they compare only between sites with like neighbours, and to about 0.03 electron. A positive imbalance makes Vzz more positive, but uneven p orbitals, which aren't counted, often outweigh it."]}, "run_times": {"this_property": ["r²SCAN single point with electric field gradients, 2 runs (10 atoms): 20 s (810 k-points) and 33 s (1,764 k-points) on 16 vCPUs (AMD EPYC).", "r²SCAN single point (10 atoms, 450 k-points): 23 s on 16 vCPUs (AMD EPYC).", "Together these used 20 vCPU-minutes."]}}